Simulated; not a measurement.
{"formula": "LaMg8Ni4", "space_group": "I4/mmm", "property": "orbital make-up of the electronic states", "method": {"name": "r²SCAN, with Löwdin's projections of the states", "program": "our DFT code", "known_error": "In our tests on 61 crystals, our DFT code and VASP agreed within 0.05 eV on a centre and 1 point on a share nine times in ten, but another choice of orbitals often changes a share by 10 to 60% of itself, and typically moves a centre by 0.1 eV, or by 0.3 for an early metal's d and 0.7 for a metal's p."}, "notes": ["Our DFT code projects the states on free atoms' orbitals, made orthogonal by Löwdin's method, and our own script averages over energy, so counts and shares are approximate.", "A shell's centre is the mean energy of the middle 80% of its filled states, over all its element's atoms, and its marks are the means around their 10% and 90% points. Its count includes its share of the bonds, so a formally empty shell has one too.", "Energies are from the Fermi level, and states are counted down to −12 eV, or −17 for La 5d. A shell may have gaps between its marks, so its centre is a mean and needn't be a level. Weight in a distant band can pull a mark far out, and the centre too.", "Densities of states are of both spins, and are converged to about 5%, except beside narrow peaks and in dips. Those at the Fermi level are averaged over about 0.1 eV, so beside a steep edge they take in its tail.", "The d shell of La is wide enough to take in part of the neighbours' states, so its weight in the filled states and at the Fermi level can be too high.", "The f shell of La is empty in the free atom, so its count is mixed in from other states, and its weight in the filled states and at the Fermi level depends much on the projection."], "caution": "Some of these results are doubtful; see the notes after them.", "structure": {"cell": {"a": 9.313, "c": 5.376}, "sites": [["La", "2a", 0, 0, 0], ["Mg", "8i", 0.3392, 0, 0], ["Mg", "8j", 0.2778, 0.5, 0], ["Ni", "8f", 0.25, 0.25, 0.25]], "relaxed_in": "r²SCAN", "starting_structure": "a calculated one from the Alexandria database"}, "values": {"filled_shells": {"La 5d": {"electrons_per_atom": 3.1, "centre_eV": -1.67, "lower_mark_eV": -4.0, "upper_mark_eV": -0.2}, "La 4f": {"electrons_per_atom": 0.1, "centre_eV": -1.35, "lower_mark_eV": -2.8, "upper_mark_eV": -0.2}, "Ni 3d": {"electrons_per_atom": 9.1, "centre_eV": -1.41, "lower_mark_eV": -2.3, "upper_mark_eV": -0.7}}, "states_at_the_fermi_level_per_eV_per_atom": 0.63, "mean_states_per_eV_per_atom_in_ranges_from_the_fermi_level": {"−1.5 to 0 eV": 1.42, "−0.3 to 0 eV": 0.59, "0 to 0.3 eV": 0.58, "0 to 1.5 eV": 0.46}, "shares_at_the_fermi_level_percent": {"Ni 3d": 27, "La 5d": 22, "La 4f": 1, "the rest": 50}, "states_at_the_fermi_level_per_eV_per_atom_of_its_element": {"La 5d": 1.8, "La 4f": 0.083, "Ni 3d": 0.56}}, "ground_state": {"method": "r²SCAN", "program": "our DFT code", "energy_above_hull_meV_per_atom": 72, "magnetic_order": "none"}, "notes_on_the_results": {"notes": ["Within 1.5 eV of the Fermi level the density of states, per eV and atom and averaged over about 0.1 eV, is highest (3.11) at −1.40 eV. It stays above half of that from −1.68 to −1.12 eV, which reaches beyond those 1.5 eV. Within 1.5 eV of the Fermi level it is lowest (0.35) at +1.35 eV.", "The rest of the states lies in shells that aren't named, such as most elements' outer s, or in no orbital, as between the atoms. At the Fermi level it is so large that the named shells are a poor description. Most metals' empty p shells aren't projected on, so their neighbours' counts and shares take in part of that weight."]}, "run_times": {"this_property": ["Our DFT code, r²SCAN single point with density of states (13 atoms, 8×8×8 k-mesh, 14×14×14 k-mesh for the density of states): 46 s on 16 vCPUs (Intel Xeon)."]}}